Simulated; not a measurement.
{"formula": "Eu2TeI2", "space_group": "R-3m", "property": "electric field gradients and quadrupole couplings", "method": {"name": "r²SCAN+rVV10", "program": "dft", "known_error": "In our tests on 74 crystals, none a known magnet or with a U, 83 quadrupole couplings lay typically 10% from the measured ones, but small ones can be far off, and in four salts with nearly degenerate d orbitals Fe's Mössbauer splittings were mostly 1.6 to 3 times too large."}, "notes": ["The gradients are for atoms at rest. Vzz is the tensor's principal value of largest size. A coupling is the size of eQVzz/h, for the isotope's tabulated quadrupole moment Q (Stone, IAEA, INDC(NDS)-0833, 2021).", "Spin–orbit coupling is left out, which can move the gradients at and beside Eu, Te and I. In our tests it moved some heavy elements' by next to nothing, and Bi's in Bi₂Se₃ by over half.", "We haven't compared a gradient at Eu with measurement, so the known error doesn't cover it.", "The gradients are those of the magnetic state, whose order, uneven filling of the orbitals or slight distortion can give a site a gradient or an asymmetry that the structure's symmetry forbids. Where it makes a site's atoms differ, the largest is given. An NQR line leaves out the hyperfine field of that order, which would split it.", "The remaining notes are on the crystal's structure and ground state.", "r²SCAN can make the volume of a compound of divalent Eu 5% too small.", "r²SCAN puts europium's filled 4f states too high, so the real gap may be much wider than r²SCAN's.", "The ground state's two gaps alone don't show whether spin–orbit coupling has inverted the bands.", "With spin–orbit coupling a gap in r²SCAN+rVV10 is usually too narrow, unless the bands are inverted, so it needn't be nearer the real one than the gap without.", "r²SCAN+rVV10 can choose the wrong magnetic order, or give one to a crystal that really has none."], "caution": "The crystal's structure or ground state is in some doubt; see the notes after the results.", "values": {"sites": {"Eu": {"Vzz_1e21_V_per_m2": 0.51, "asymmetry": 0.0, "isotope": "151Eu", "quadrupole_coupling_size_MHz": 11.0, "highest_NQR_line_MHz": 3.31}, "Te": {"Vzz_1e21_V_per_m2": -0.71, "asymmetry": 0.0}, "I": {"Vzz_1e21_V_per_m2": -1.03, "asymmetry": 0.0, "Vzz_axis": "along c", "isotope": "127I", "quadrupole_coupling_size_MHz": 17.2, "highest_NQR_line_MHz": 5.17}}}, "structure": {"cell": {"a": 4.619, "c": 32.3}, "sites": [["Eu", "6c", 0, 0, 0.3918], ["Te", "3a", 0, 0, 0], ["I", "6c", 0, 0, 0.2184]], "relaxed_in": "r²SCAN+rVV10", "starting_structure": "a calculated one from the Alexandria database"}, "ground_state": {"method": "r²SCAN+rVV10", "program": "dft", "energy_above_hull_meV_per_atom": 9, "magnetic_order": "ferromagnetic", "kind_of_order_is_decided_in_this_method": false}, "notes_on_the_results": {"notes": ["By Löwdin's projections, I's p orbital along the axis of Vzz holds 1.77 electrons, and the two across it 1.76 each on average. These counts move charge from anions to cations, so they compare only between sites with like neighbours, and to about 0.03 electron. In our tests an imbalance of under 0.2 electron followed the gradient poorly.", "The remaining notes are on the crystal's structure and ground state.", "The magnetic order is undecided, since the lowest states are too close to rank with confidence."]}, "run_times": {"this_property": ["r²SCAN+rVV10 single point with electric field gradients (5 atoms, 242 k-points, spin-polarised): 32 s on 4 vCPUs (AMD EPYC).", "r²SCAN+rVV10 single point (5 atoms, 242 k-points, spin-polarised): 35 s on 4 vCPUs (AMD EPYC).", "Together these used 4.5 vCPU-minutes."]}}